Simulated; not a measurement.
{"material": "amorphous SiO₂/largely crystalline HfO₂ with an oxide layer of 75% Ho and 25% Nb", "family": "dipole layers between amorphous silica and largely crystalline hafnia", "design": {"dopant": "Nb", "codopant": "Ho", "share": 75}, "added_cations_1e14_per_cm2": {"Ho": 5.44, "Nb": 1.81}, "method": "Learned potentials made this structure. NEP89 quenched the two films, and PET-MAD relaxed them, and then, with every mass set to 25 u, melted the middle of the stack at 5000 K, held it at 3200 K for 4.5 ps, cooled it to 1400 K in 9 ps and then to 100 K, and relaxed it. r²SCAN in our DFT code at 500 eV (PAW, Γ point, dipole correction) then relaxed it for up to 12 steps, towards 0.12 eV/Å. Atoms tagged 0 stayed where the potentials put them, and those tagged 2 moved as one body. The undoped stacks' and crystalline oxides' values were calculated beforehand in our DFT code, with the same PAW files. A threshold shift is the vacuum step of a blank, which is the same stack with a layer of HfO₂, less this stack's. The learned potential is poor for open 4f shells, so it melted Y in place of Ho, and only the DFT relaxation tells the two apart. There Ho is trivalent, with its 4f electrons held in the core, so their levels are left out of the gap.", "check_against_measurements": "This method missed its check: for six elements, differences between mean shifts were 0.32 V off, where 0.25 was allowed and predicting no change gives 0.44. That supports a large change's direction, and not its size. The other quantities are unchecked. No measured shift was compared for Ho. No measured shift was compared for Nb.", "limits": "There is no silicon channel, gate metal or fixed charge, and the layer was put at the interface by hand. The potentials have no explicit long-range electrostatics. PET-MAD's energies favour large dipoles more than r²SCAN's do, so it probably exaggerates differences between layers. The slab's free faces can set its gap. The melt's height is fixed by an assumed volume for each oxide, which the added thickness mostly repeats.", "note": "This is one small glass. Its step scatters from glass to glass by 0.6 to 1.2 V, depending on the layer, so only the mean of many is a prediction. A state's shares are as our DFT code divides it among the atoms, and another division would give other shares.", "caution": "Some of these results are doubtful; see the notes after them.", "zero_of_the_shifts": "The blank only adds HfO₂ to HfO₂, which should shift nothing, yet its vacuum step lies 0.26 ± 0.05 V from that of the stack with no layer, for an unknown cause. So the zero of these shifts is unsure by about that much, and those from the blank were mostly more negative than the measured ones.", "threshold_shift_of_all_cells_V": {"mean": -0.393, "standard_error": 0.077, "cells": 127, "mean_from_the_stack_with_no_layer": -0.137}, "r2SCAN": {"vacuum_step_hafnia_less_silica_eV": -0.594, "slab_gap_eV": 4.275, "highest_filled_state_shares": {"O": 0.96, "Si": 0.0, "Hf": 0.01, "Ho": 0.02, "Nb": 0.01}, "lowest_empty_state_shares": {"O": 0.34, "Si": 0.0, "Hf": 0.04, "Ho": 0.06, "Nb": 0.56}, "threshold_shift_V": -0.899, "largest_force_left_eV_per_angstrom": 0.113, "dopants": {"Ho": {"effective_coordination_number": 4.78, "oxygen_bond_angstrom": 2.226, "share_of_its_oxygens_on_Si": 0.25, "share_of_its_oxygens_on_Hf": 0.46}, "Nb": {"effective_coordination_number": 3.95, "oxygen_bond_angstrom": 1.86, "share_of_its_oxygens_on_Si": 0.0, "share_of_its_oxygens_on_Hf": 0.38}}, "Si_O_Si_bridges": 46, "oxygens_on_one_Si": 4, "O_O_bonds": 0}, "HSE06_on_that_structure": {"vacuum_step_hafnia_less_silica_eV": -0.663, "slab_gap_eV": 5.357}, "structure_from_the_learned_potentials": {"cell_angstrom": [10.5, 10.5, 30.0], "elements": "O Si Si O O Si Si O O Si O O Si O O O O O Si O O O O O O O O O Si O O Si O O O Si Si O O O Si O O O Si O O Si O O Si Si Si O Si O O O O Si O O Si Si Si O Si Si O O O O Hf Hf O Hf Hf O O O Hf Hf O O O O O O O O O O Hf O O O Hf Hf Hf O O O O O O Hf O Hf O O O O O O O O O Hf Hf Hf O O O Hf O O O Hf O O Hf Hf Hf O O Hf O O Hf O O Hf O Hf O O Ho Ho Ho O O O O O O O Ho O O O Ho Ho O Nb Nb O", "tags": "1000101111101001001100001010101011101111000010000101110001101010001001101211121122121222121222211212211122211212112222212111111212112122221111221111111111111111111111", "positions_angstrom": [[10.251, 0.067, 10.281], [2.773, 7.508, 6.375], [5.548, 6.995, 7.179], [3.584, 1.217, 8.12], [2.706, 1.376, 10.585], [3.217, 6.475, 8.885], [10.404, 4.99, 10.873], [2.926, 2.449, 13.01], [4.598, 10.106, 10.123], [4.815, 9.656, 11.686], [8.252, 2.536, 9.484], [2.497, 7.604, 7.974], [2.571, 1.126, 12.196], [8.548, 8.969, 6.217], [0.393, 4.509, 6.953], [10.11, 8.812, 12.347], [6.854, 7.806, 7.691], [10.115, 5.268, 9.316], [4.009, 1.063, 9.662], [4.9, 8.111, 11.997], [9.142, 8.653, 8.787], [6.147, 5.694, 6.417], [2.276, 0.732, 5.987], [8.913, 0.657, 7.754], [1.375, 4.337, 11.068], [10.33, 0.14, 5.609], [1.042, 0.624, 12.512], [8.212, 4.478, 7.66], [10.254, 10.382, 11.903], [4.796, 1.503, 5.837], [9.227, 4.027, 11.438], [2.027, 4.667, 6.907], [2.906, 6.458, 10.483], [8.802, 0.351, 12.492], [5.218, 2.091, 10.044], [0.05, 9.358, 9.207], [5.354, 3.698, 9.846], [3.664, 10.458, 12.531], [6.317, 10.174, 12.275], [1.984, 7.713, 12.665], [6.69, 4.342, 7.118], [7.545, 0.778, 5.493], [4.416, 7.71, 6.222], [2.776, 3.269, 6.497], [7.434, 0.664, 11.654], [5.593, 3.934, 8.26], [2.401, 5.958, 5.939], [9.656, 5.201, 7.769], [9.346, 6.672, 7.158], [7.289, 2.241, 11.902], [8.824, 0.057, 6.222], [2.932, 3.751, 14.026], [0.737, 7.752, 11.716], [0.89, 8.319, 10.162], [1.202, 10.078, 6.315], [2.55, 5.073, 8.395], [4.798, 6.534, 8.539], [10.346, 6.381, 11.675], [4.031, 4.231, 10.554], [6.364, 1.635, 6.25], [6.664, 4.33, 10.585], [6.475, 1.238, 7.833], [7.903, 3.329, 10.867], [3.366, 1.736, 6.604], [7.773, 1.135, 8.816], [0.888, 9.844, 7.905], [2.836, 5.021, 11.288], [8.456, 7.984, 7.483], [6.737, 3.186, 6.005], [3.108, 5.088, 12.907], [7.498, 0.194, 10.098], [1.851, 8.677, 5.721], [4.614, 3.095, 20.421], [4.568, 2.169, 24.081], [5.925, 9.792, 17.04], [8.047, 3.252, 20.46], [1.065, 8.351, 20.336], [2.817, 1.021, 24.505], [8.05, 7.198, 18.578], [1.096, 6.873, 18.766], [2.815, 10.087, 22.978], [6.32, 10.085, 22.976], [0.809, 4.385, 18.922], [4.568, 3.422, 22.499], [4.39, 9.718, 18.973], [6.32, 8.712, 24.446], [9.818, 8.711, 24.457], [8.079, 8.674, 22.494], [6.343, 9.811, 20.756], [2.816, 6.273, 24.506], [8.164, 9.454, 15.283], [4.568, 0.698, 22.69], [9.815, 4.832, 22.982], [8.067, 5.95, 22.686], [6.319, 1.02, 24.504], [2.839, 4.508, 20.679], [8.092, 8.574, 20.302], [4.567, 7.42, 24.078], [2.795, 5.674, 18.962], [1.06, 8.674, 22.494], [8.07, 3.424, 22.497], [9.761, 7.287, 20.512], [2.809, 4.359, 17.421], [9.684, 1.456, 17.065], [1.067, 0.701, 22.689], [2.814, 4.833, 22.984], [4.566, 5.947, 22.691], [1.053, 3.097, 20.402], [6.32, 4.56, 20.899], [6.319, 3.462, 24.452], [6.602, 1.869, 17.483], [8.07, 0.701, 22.686], [9.821, 9.811, 20.775], [6.373, 7.289, 20.525], [1.066, 3.423, 22.502], [2.813, 8.713, 24.446], [6.317, 6.272, 24.504], [8.07, 2.168, 24.079], [6.317, 4.834, 22.981], [6.345, 5.789, 19.128], [4.569, 8.672, 22.494], [4.542, 6.844, 18.767], [2.799, 7.258, 20.589], [6.124, 0.464, 18.896], [8.104, 10.064, 18.765], [9.673, 2.04, 20.169], [9.809, 4.565, 20.887], [8.069, 7.42, 24.077], [2.719, 9.792, 20.879], [9.813, 3.46, 24.456], [9.991, 0.544, 18.806], [2.793, 0.532, 19.262], [1.064, 7.421, 24.078], [2.779, 1.978, 20.743], [9.814, 6.268, 24.506], [9.818, 10.082, 22.979], [9.817, 1.017, 24.507], [1.065, 5.948, 22.69], [4.535, 8.285, 20.374], [8.062, 4.549, 18.965], [4.422, 1.74, 18.907], [9.804, 5.798, 19.11], [2.817, 3.462, 24.457], [1.067, 2.167, 24.084], [8.309, 6.527, 14.883], [4.921, 4.308, 18.854], [7.081, 8.014, 16.558], [4.662, 3.149, 16.907], [0.889, 3.348, 16.871], [1.1, 9.754, 18.807], [6.609, 5.605, 16.937], [5.948, 7.83, 14.663], [9.756, 5.044, 16.969], [4.252, 3.867, 14.911], [7.967, 3.389, 15.224], [6.474, 2.005, 20.339], [7.68, 8.381, 13.58], [1.266, 1.83, 18.704], [1.557, 3.753, 14.847], [3.5, 9.055, 15.093], [7.786, 1.16, 15.855], [3.862, 7.416, 13.735], [3.441, 1.141, 16.655], [8.157, 5.031, 15.977], [4.539, 10.39, 15.813], [5.688, 0.89, 14.819]]}, "structure_after_r2SCAN": {"cell_angstrom": [10.5, 10.5, 30.0], "elements": "O Si Si O O Si Si O O Si O O Si O O O O O Si O O O O O O O O O Si O O Si O O O Si Si O O O Si O O O Si O O Si O O Si Si Si O Si O O O O Si O O Si Si Si O Si Si O O O O Hf Hf O Hf Hf O O O Hf Hf O O O O O O O O O O Hf O O O Hf Hf Hf O O O O O O Hf O Hf O O O O O O O O O Hf Hf Hf O O O Hf O O O Hf O O Hf Hf Hf O O Hf O O Hf O O Hf O Hf O O Ho Ho Ho O O O O O O O Ho O O O Ho Ho O Nb Nb O", "tags": "1000101111101001001100001010101011101111000010000101110001101010001001101211121122121222121222211212211122211212112222212111111212112122221111221111111111111111111111", "positions_angstrom": [[10.235, 0.078, 10.258], [2.773, 7.508, 6.375], [5.548, 6.995, 7.179], [3.584, 1.217, 8.12], [2.653, 1.414, 10.544], [3.217, 6.475, 8.885], [10.419, 4.994, 10.868], [2.863, 2.528, 12.931], [4.54, 10.12, 10.119], [4.743, 9.697, 11.69], [8.261, 2.531, 9.486], [2.497, 7.604, 7.974], [2.506, 1.189, 12.155], [8.548, 8.969, 6.217], [0.393, 4.509, 6.953], [10.103, 8.83, 12.317], [6.854, 7.806, 7.691], [10.115, 5.268, 9.316], [3.978, 1.084, 9.666], [4.818, 8.159, 12.024], [9.142, 8.653, 8.787], [6.147, 5.694, 6.417], [2.276, 0.732, 5.987], [8.913, 0.657, 7.754], [1.385, 4.325, 11.021], [10.33, 0.14, 5.609], [0.982, 0.686, 12.49], [8.212, 4.478, 7.66], [10.221, 10.396, 11.882], [4.796, 1.503, 5.837], [9.235, 4.036, 11.437], [2.027, 4.667, 6.907], [2.891, 6.477, 10.47], [8.751, 0.329, 12.453], [5.191, 2.107, 10.054], [0.05, 9.358, 9.207], [5.356, 3.71, 9.85], [3.607, 10.536, 12.509], [6.256, 10.209, 12.238], [1.986, 7.773, 12.649], [6.69, 4.342, 7.118], [7.545, 0.778, 5.493], [4.416, 7.71, 6.222], [2.776, 3.269, 6.497], [7.388, 0.679, 11.631], [5.593, 3.934, 8.26], [2.401, 5.958, 5.939], [9.656, 5.201, 7.769], [9.346, 6.672, 7.158], [7.282, 2.256, 11.894], [8.824, 0.057, 6.222], [2.851, 3.814, 13.962], [0.738, 7.777, 11.71], [0.895, 8.326, 10.15], [1.202, 10.078, 6.315], [2.55, 5.073, 8.395], [4.798, 6.534, 8.539], [10.389, 6.383, 11.668], [4.05, 4.276, 10.556], [6.364, 1.635, 6.25], [6.68, 4.339, 10.566], [6.475, 1.238, 7.833], [7.914, 3.338, 10.861], [3.366, 1.736, 6.604], [7.773, 1.135, 8.816], [0.888, 9.844, 7.905], [2.826, 5.041, 11.264], [8.456, 7.984, 7.483], [6.737, 3.186, 6.005], [3.045, 5.154, 12.874], [7.468, 0.194, 10.083], [1.851, 8.677, 5.721], [4.428, 3.243, 20.252], [4.372, 2.281, 23.911], [5.724, 9.859, 16.946], [7.863, 3.394, 20.297], [0.878, 8.49, 20.165], [2.621, 1.133, 24.335], [7.91, 7.346, 18.44], [0.904, 7.027, 18.597], [2.619, 10.199, 22.808], [6.125, 10.197, 22.806], [0.642, 4.542, 18.768], [4.372, 3.534, 22.329], [4.198, 9.871, 18.849], [6.124, 8.824, 24.276], [9.622, 8.824, 24.287], [7.883, 8.786, 22.324], [6.165, 9.937, 20.59], [2.62, 6.386, 24.336], [8.017, 9.619, 15.174], [4.372, 0.81, 22.52], [9.62, 4.944, 22.812], [7.872, 6.062, 22.516], [6.123, 1.132, 24.334], [2.663, 4.631, 20.503], [7.916, 8.707, 20.144], [4.372, 7.532, 23.908], [2.601, 5.816, 18.798], [0.864, 8.786, 22.324], [7.874, 3.536, 22.327], [9.585, 7.414, 20.376], [2.624, 4.499, 17.256], [9.48, 1.612, 16.907], [0.871, 0.813, 22.519], [2.619, 4.945, 22.814], [4.371, 6.059, 22.521], [0.863, 3.232, 20.235], [6.13, 4.692, 20.721], [6.124, 3.574, 24.282], [6.39, 1.967, 17.286], [7.874, 0.813, 22.516], [9.634, 9.942, 20.599], [6.191, 7.422, 20.344], [0.871, 3.535, 22.332], [2.618, 8.825, 24.276], [6.122, 6.384, 24.335], [7.874, 2.28, 23.91], [6.122, 4.946, 22.811], [6.164, 5.927, 18.949], [4.373, 8.784, 22.324], [4.356, 6.985, 18.599], [2.608, 7.38, 20.416], [5.936, 0.59, 18.752], [7.919, 10.192, 18.587], [9.479, 2.178, 19.98], [9.622, 4.686, 20.716], [7.874, 7.532, 23.907], [2.512, 9.909, 20.71], [9.618, 3.572, 24.286], [9.799, 0.684, 18.627], [2.597, 0.671, 19.109], [0.868, 7.533, 23.909], [2.581, 2.104, 20.585], [9.619, 6.38, 24.336], [9.622, 10.194, 22.81], [9.622, 1.129, 24.337], [0.87, 6.06, 22.52], [4.345, 8.408, 20.21], [7.887, 4.685, 18.794], [4.229, 1.883, 18.755], [9.623, 5.945, 18.962], [2.622, 3.575, 24.287], [0.871, 2.279, 23.914], [8.211, 6.684, 14.702], [4.746, 4.446, 18.674], [7.01, 8.214, 16.482], [4.455, 3.222, 16.817], [0.696, 3.497, 16.745], [0.909, 9.905, 18.636], [6.509, 5.81, 16.771], [5.844, 7.972, 14.634], [9.607, 5.186, 16.8], [4.179, 3.931, 14.824], [7.826, 3.534, 15.068], [6.299, 2.144, 20.146], [7.549, 8.478, 13.52], [1.081, 1.986, 18.52], [1.466, 3.798, 14.752], [3.34, 9.118, 14.995], [7.628, 1.354, 15.68], [3.815, 7.443, 13.768], [3.31, 1.232, 16.489], [8.019, 5.193, 15.796], [4.404, 10.463, 15.67], [5.571, 0.919, 14.659]]}, "notes_on_the_results": {"known_limit": "Where our DFT code holds a lanthanide's 4f shell in the core, it uses pslibrary's PAW files with an added f projector. That projector was set by agreement with VASP, so a repeat in VASP isn't wholly independent. "}, "run_times": ["melt and quench of 2 cells with the learned potential PET-MAD, 64 runs (166 atoms): 2,017 to 4,886 s each on 4 vCPUs (AMD EPYC, Intel Xeon).", "r²SCAN relaxation in our DFT code, 128 runs (166 atoms): 128 to 1,450 s each on 16 vCPUs (AMD EPYC, Intel Xeon).", "HSE06 single point in our DFT code, 4 runs (166 atoms): 413 to 630 s each on 16 vCPUs (AMD EPYC)."]}